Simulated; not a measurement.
{"material": "amorphous SiO₂/largely crystalline HfO₂ with an oxide layer of 50% Ta and 50% V", "family": "dipole layers between amorphous silica and largely crystalline hafnia", "design": {"dopant": "Ta", "codopant": "V", "share": 50}, "added_cations_1e14_per_cm2": {"Ta": 3.63, "V": 3.63}, "method": "Learned potentials made this structure. NEP89 quenched the two films, and PET-MAD relaxed them, and then, with every mass set to 25 u, melted the middle of the stack at 5000 K, held it at 3200 K for 4.5 ps, cooled it to 1400 K in 9 ps and then to 100 K, and relaxed it. r²SCAN at 500 eV (PAW, Γ point, dipole correction) then relaxed it for up to 12 steps, towards 0.12 eV/Å. Atoms tagged 0 stayed where the potentials put them, and those tagged 2 moved as one body. The undoped stacks' and crystalline oxides' values were calculated beforehand in the DFT code, with the same PAW files. A threshold shift is the vacuum step of a blank, which is the same stack with a layer of HfO₂, less this stack's.", "check_against_measurements": "This method missed its check: for six elements, differences between mean shifts were 0.32 V off, where 0.25 was allowed and predicting no change gives 0.44. That supports a large change's direction, and not its size. The other quantities are unchecked. No measured shift was compared for V.", "limits": "There is no silicon channel, gate metal or fixed charge, and the layer was put at the interface by hand. The potentials have no explicit long-range electrostatics. PET-MAD's energies favour large dipoles more than r²SCAN's do, so it probably exaggerates differences between layers. The slab's free faces can set its gap. The melt's height is fixed by an assumed volume for each oxide, which the added thickness mostly repeats.", "note": "This is one small glass. Its step scatters from glass to glass by 0.6 to 1.2 V, depending on the layer, so only the mean of many is a prediction. A state's shares are as the DFT code divides it among the atoms, and another division would give other shares.", "zero_of_the_shifts": "The blank only adds HfO₂ to HfO₂, which should shift nothing, yet its vacuum step lies 0.26 ± 0.05 V from that of the stack with no layer, for an unknown cause. So the zero of these shifts is unsure by about that much, and those from the blank were mostly more negative than the measured ones.", "threshold_shift_of_all_cells_V": {"mean": -0.324, "standard_error": 0.056, "cells": 124, "mean_from_the_stack_with_no_layer": -0.07}, "r2SCAN": {"vacuum_step_hafnia_less_silica_eV": -0.813, "slab_gap_eV": 2.074, "highest_filled_state_shares": {"Si": 0.0, "O": 0.94, "Hf": 0.05, "V": 0.01, "Ta": 0.0}, "lowest_empty_state_shares": {"Si": 0.0, "O": 0.26, "Hf": 0.03, "V": 0.71, "Ta": 0.01}, "threshold_shift_V": -0.434, "largest_force_left_eV_per_angstrom": 0.099, "dopants": {"Ta": {"effective_coordination_number": 5.54, "oxygen_bond_angstrom": 1.97, "share_of_its_oxygens_on_Si": 0.05, "share_of_its_oxygens_on_Hf": 0.79}, "V": {"effective_coordination_number": 3.89, "oxygen_bond_angstrom": 1.74, "share_of_its_oxygens_on_Si": 0.0, "share_of_its_oxygens_on_Hf": 0.82}}, "Si_O_Si_bridges": 47, "oxygens_on_one_Si": 2, "O_O_bonds": 0}, "structure_from_the_learned_potentials": {"cell_angstrom": [10.5, 10.5, 30.0], "elements": "Si O O O O O O Si O Si O O Si O Si Si O O O O O O O Si O Si Si Si O Si O O Si O Si O O O Si Si O O O O O O Si Si O O O O O O Si Si O O O O O Si Si O O O O Si O Si O Si Hf O O Hf O O Hf Hf Hf O O Hf O O Hf O O O O O O Hf Hf O O Hf O O O O O O O O Hf O O Hf O O Hf Hf O O Hf O O O O O O Hf O Hf O O O Hf O O O Hf Hf Hf Hf O O O O O Hf Hf O V O O O Ta O O O O O O O O O Ta O O V O O Ta O O Ta V O V", "tags": "1110101010101110100110010101011000111110100101100001110011010011010000012111122211122211212122121112111211122212212212112221211112122121212122221111111111111111111111111111", "positions_angstrom": [[7.238, 3.967, 11.906], [2.544, 10.155, 11.379], [10.093, 5.503, 14.159], [4.388, 4.452, 6.179], [2.425, 7.454, 11.637], [7.135, 4.186, 6.112], [2.216, 2.26, 11.931], [8.097, 5.47, 6.487], [6.788, 2.465, 12.207], [2.338, 1.19, 5.923], [6.392, 1.233, 9.933], [5.652, 2.505, 7.556], [5.626, 7.329, 9.724], [7.067, 6.585, 9.908], [9.871, 5.141, 12.625], [0.326, 8.301, 8.548], [8.227, 8.44, 11.862], [5.387, 7.601, 8.156], [7.51, 8.94, 7.09], [6.094, 7.705, 13.093], [4.028, 6.046, 12.992], [2.685, 3.723, 7.891], [7.8, 0.941, 7.68], [1.58, 3.535, 11.154], [9.202, 10.196, 5.534], [6.122, 1.158, 11.541], [0.176, 9.542, 5.866], [3.372, 6.157, 11.517], [9.549, 5.746, 5.786], [3.132, 1.146, 11.197], [9.733, 6.35, 11.573], [5.148, 8.707, 5.894], [6.307, 1.23, 8.328], [0.181, 9.492, 7.48], [1.761, 8.792, 11.062], [6.213, 5.136, 12.253], [9.564, 8.107, 9.555], [4.424, 6.447, 10.32], [7.355, 5.167, 9.201], [5.132, 10.328, 6.151], [8.486, 4.251, 12.918], [1.743, 5.409, 5.951], [5.978, 4.854, 8.392], [2.599, 4.797, 11.085], [0.517, 6.892, 7.758], [3.328, 1.604, 9.636], [5.6, 6.15, 13.398], [0.481, 6.482, 6.184], [0.49, 7.967, 5.398], [2.345, 2.781, 5.465], [3.814, 0.568, 5.605], [5.809, 8.668, 10.621], [1.626, 8.64, 9.45], [0.308, 4.021, 11.978], [2.765, 4.144, 6.321], [6.256, 7.944, 6.826], [7.711, 4.088, 10.352], [6.027, 5.678, 14.847], [8.501, 5.274, 8.062], [4.563, 1.195, 11.884], [6.557, 0.323, 5.488], [7.849, 10.387, 6.419], [6.665, 8.77, 12.009], [0.279, 8.826, 11.725], [1.267, 0.123, 5.293], [1.149, 2.931, 9.687], [5.297, 0.058, 7.776], [2.272, 2.344, 8.636], [1.971, 1.234, 7.506], [5.749, 4.013, 7.002], [7.004, 6.656, 6.207], [9.552, 7.919, 11.172], [10.001, 2.224, 24.271], [4.001, 1.77, 19.761], [7.187, 3.948, 20.889], [0.812, 5.758, 20.354], [9.177, 9.523, 20.136], [3.603, 3.973, 24.698], [2.161, 7.471, 23.176], [4.752, 5.721, 24.264], [3.391, 3.901, 19.109], [10.068, 6.189, 18.698], [3.759, 2.862, 17.275], [9.999, 5.723, 24.28], [6.001, 5.722, 22.679], [6.043, 0.471, 24.645], [0.727, 2.342, 20.574], [1.423, 0.525, 21.05], [8.851, 7.474, 24.707], [0.085, 7.55, 16.085], [8.855, 0.48, 24.706], [4.671, 4.042, 20.833], [8.852, 3.972, 24.701], [4.75, 9.218, 24.27], [0.822, 9.118, 20.555], [0.751, 9.216, 22.695], [6.675, 10.358, 12.331], [8.925, 4.166, 15.252], [3.939, 6.008, 19.51], [0.794, 3.975, 24.644], [2.82, 9.451, 19.705], [10.491, 4.106, 16.346], [6.692, 1.964, 18.919], [3.279, 9.22, 22.882], [2.09, 7.407, 20.856], [8.852, 2.136, 14.928], [8.557, 7.885, 16.022], [8.53, 2.224, 22.882], [0.795, 0.473, 24.644], [7.416, 7.473, 23.173], [2.052, 10.173, 16.534], [3.603, 7.471, 24.697], [10.002, 9.222, 24.282], [5.81, 5.806, 20.48], [8.529, 9.225, 22.895], [3.275, 5.722, 22.881], [2.797, 0.579, 18.465], [0.758, 2.222, 22.689], [6.577, 7.534, 16.634], [7.063, 0.692, 21.027], [0.749, 5.726, 22.693], [3.282, 2.22, 22.888], [6.044, 3.978, 24.645], [5.649, 2.29, 20.682], [3.604, 0.469, 24.701], [0.728, 5.807, 16.986], [9.94, 4.166, 20.597], [8.754, 0.929, 17.695], [6.736, 3.652, 16.277], [7.417, 0.474, 23.178], [4.937, 7.843, 20.747], [8.528, 5.724, 22.892], [6.043, 7.468, 24.64], [5.698, 9.408, 16.759], [7.414, 3.974, 23.173], [8.596, 7.434, 19.498], [4.75, 2.221, 24.277], [1.965, 7.733, 17.613], [6.004, 2.228, 22.694], [1.79, 5.08, 18.597], [0.793, 7.474, 24.654], [6.004, 9.217, 22.688], [2.165, 3.971, 23.172], [2.166, 0.47, 23.174], [7.352, 7.142, 21.054], [8.558, 3.432, 19.824], [2.34, 6.218, 15.657], [1.7, 2.258, 18.854], [6.502, 1.011, 16.223], [6.329, 5.559, 16.93], [10.148, 7.387, 20.823], [9.956, 9.896, 15.842], [1.973, 3.972, 20.956], [6.981, 6.173, 18.772], [5.495, 4.168, 18.394], [7.451, 9.49, 15.374], [4.166, 8.451, 15.602], [4.541, 0.477, 17.498], [9.312, 1.82, 19.998], [7.948, 0.229, 19.373], [6.702, 9.652, 18.574], [0.66, 9.867, 18.54], [3.747, 7.814, 19.643], [4.452, 8.255, 18.118], [8.525, 3.916, 18.328], [5.593, 2.413, 17.318], [4.471, 5.962, 16.943], [8.295, 5.819, 16.26], [8.447, 0.635, 15.909], [3.372, 7.244, 16.501], [8.849, 8.465, 17.801], [0.79, 9.185, 16.961]]}, "structure_after_r2SCAN": {"cell_angstrom": [10.5, 10.5, 30.0], "elements": "Si O O O O O O Si O Si O O Si O Si Si O O O O O O O Si O Si Si Si O Si O O Si O Si O O O Si Si O O O O O O Si Si O O O O O O Si Si O O O O O Si Si O O O O Si O Si O Si Hf O O Hf O O Hf Hf Hf O O Hf O O Hf O O O O O O Hf Hf O O Hf O O O O O O O O Hf O O Hf O O Hf Hf O O Hf O O O O O O Hf O Hf O O O Hf O O O Hf Hf Hf Hf O O O O O Hf Hf O V O O O Ta O O O O O O O O O Ta O O V O O Ta O O Ta V O V", "tags": "1110101010101110100110010101011000111110100101100001110011010011010000012111122211122211212122121112111211122212212212112221211112122121212122221111111111111111111111111111", "positions_angstrom": [[7.248, 4.063, 11.938], [2.541, 10.217, 11.338], [10.315, 5.638, 14.002], [4.388, 4.452, 6.179], [2.403, 7.522, 11.675], [7.135, 4.186, 6.112], [2.228, 2.322, 11.915], [8.097, 5.47, 6.487], [6.816, 2.545, 12.227], [2.338, 1.19, 5.923], [6.398, 1.302, 9.93], [5.652, 2.505, 7.556], [5.621, 7.37, 9.724], [7.052, 6.607, 9.904], [9.91, 5.217, 12.523], [0.326, 8.301, 8.548], [8.223, 8.45, 11.862], [5.387, 7.601, 8.156], [7.51, 8.94, 7.09], [6.009, 7.803, 12.968], [3.996, 6.085, 13.003], [2.685, 3.723, 7.891], [7.8, 0.941, 7.68], [1.56, 3.572, 11.121], [9.202, 10.196, 5.534], [6.143, 1.249, 11.54], [0.176, 9.542, 5.866], [3.337, 6.216, 11.533], [9.549, 5.746, 5.786], [3.148, 1.204, 11.195], [9.793, 6.412, 11.455], [5.148, 8.707, 5.894], [6.307, 1.23, 8.328], [0.181, 9.492, 7.48], [1.752, 8.846, 11.058], [6.16, 5.176, 12.276], [9.533, 8.183, 9.518], [4.408, 6.529, 10.356], [7.349, 5.188, 9.202], [5.132, 10.328, 6.151], [8.482, 4.474, 12.913], [1.743, 5.409, 5.951], [5.978, 4.854, 8.392], [2.547, 4.867, 11.086], [0.517, 6.892, 7.758], [3.355, 1.647, 9.631], [5.571, 6.263, 13.363], [0.481, 6.482, 6.184], [0.49, 7.967, 5.398], [2.345, 2.781, 5.465], [3.814, 0.568, 5.605], [5.854, 8.757, 10.529], [1.629, 8.625, 9.45], [0.222, 4.007, 11.863], [2.765, 4.144, 6.321], [6.256, 7.944, 6.826], [7.707, 4.142, 10.376], [6.046, 5.966, 14.837], [8.501, 5.274, 8.062], [4.581, 1.256, 11.886], [6.557, 0.323, 5.488], [7.849, 10.387, 6.419], [6.668, 8.849, 11.938], [0.257, 8.913, 11.689], [1.267, 0.123, 5.293], [1.145, 2.931, 9.667], [5.297, 0.058, 7.776], [2.272, 2.344, 8.636], [1.971, 1.234, 7.506], [5.749, 4.013, 7.002], [7.004, 6.656, 6.207], [9.549, 7.982, 11.13], [10.298, 2.727, 24.162], [4.311, 2.251, 19.616], [7.49, 4.433, 20.769], [1.103, 6.257, 20.266], [9.472, 10.008, 20.012], [3.9, 4.476, 24.589], [2.457, 7.974, 23.067], [5.048, 6.224, 24.155], [3.681, 4.389, 19.011], [10.346, 6.657, 18.612], [4.019, 3.337, 17.177], [10.296, 6.226, 24.171], [6.298, 6.225, 22.57], [6.34, 0.974, 24.536], [1.006, 2.839, 20.47], [1.708, 1.025, 20.932], [9.148, 7.977, 24.597], [0.341, 7.969, 15.973], [9.151, 0.983, 24.597], [4.977, 4.529, 20.714], [9.149, 4.475, 24.592], [5.046, 9.722, 24.161], [1.11, 9.624, 20.44], [1.047, 9.72, 22.585], [6.71, 10.429, 12.277], [9.201, 4.516, 15.299], [4.243, 6.522, 19.448], [1.091, 4.478, 24.535], [3.105, 9.96, 19.587], [10.778, 4.571, 16.368], [6.982, 2.446, 18.805], [3.575, 9.723, 22.773], [2.397, 7.916, 20.748], [9.177, 2.525, 14.846], [8.808, 8.305, 15.899], [8.827, 2.727, 22.773], [1.091, 0.976, 24.535], [7.713, 7.976, 23.064], [2.305, 10.61, 16.385], [3.899, 7.974, 24.588], [10.298, 9.726, 24.172], [6.109, 6.316, 20.379], [8.826, 9.728, 22.786], [3.572, 6.225, 22.772], [3.053, 1.075, 18.331], [1.054, 2.725, 22.58], [6.822, 7.965, 16.504], [7.359, 1.183, 20.918], [1.046, 6.229, 22.583], [3.578, 2.723, 22.778], [6.34, 4.481, 24.536], [5.936, 2.777, 20.577], [3.9, 0.972, 24.592], [1.035, 6.284, 16.933], [10.226, 4.661, 20.468], [9.038, 1.37, 17.585], [7.02, 4.05, 16.204], [7.714, 0.977, 23.069], [5.263, 8.395, 20.617], [8.825, 6.228, 22.782], [6.339, 7.971, 24.531], [5.967, 9.857, 16.649], [7.711, 4.478, 23.063], [8.885, 7.921, 19.396], [5.046, 2.724, 24.168], [2.219, 8.208, 17.548], [6.3, 2.731, 22.585], [2.105, 5.588, 18.526], [1.09, 7.977, 24.545], [6.3, 9.72, 22.578], [2.462, 4.474, 23.063], [2.463, 0.973, 23.064], [7.652, 7.638, 20.952], [8.849, 3.918, 19.693], [2.625, 6.714, 15.576], [1.982, 2.753, 18.761], [6.776, 1.431, 16.127], [6.555, 5.993, 16.833], [10.448, 7.889, 20.722], [10.227, 10.316, 15.724], [2.266, 4.465, 20.856], [7.253, 6.651, 18.67], [5.769, 4.632, 18.27], [7.71, 9.906, 15.241], [4.439, 8.914, 15.495], [4.798, 0.94, 17.368], [9.595, 2.308, 19.877], [8.225, 0.702, 19.263], [6.986, 10.109, 18.465], [0.942, 10.364, 18.404], [4.036, 8.321, 19.558], [4.702, 8.747, 18.004], [8.778, 4.403, 18.191], [5.847, 2.834, 17.224], [4.701, 6.449, 16.947], [8.485, 6.247, 16.067], [8.709, 1.04, 15.806], [3.648, 7.739, 16.432], [9.123, 8.897, 17.67], [1.046, 9.636, 16.837]]}, "run_times": ["melt and quench of 2 cells with the learned potential PET-MAD, 64 runs (172 atoms): 1,992 to 7,139 s each on 4 vCPUs (AMD EPYC, Intel Xeon).", "r²SCAN relaxation, 128 runs (172 atoms): 123 to 1,000 s each on 16 vCPUs (AMD EPYC, Intel Xeon).", "HSE06 single point, 4 runs (172 atoms): 624 to 1,039 s each on 16 vCPUs (AMD EPYC, Intel Xeon)."]}